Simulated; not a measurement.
{"formula": "SrMn7O12", "space_group": "Im-3", "property": "surface energy and work function", "of": {"face": "(2 1 1)", "terminations": ["O, with SrMn (out of SrMn3) at 0.15 Å, O at 0.29 Å, O at 0.54 Å and O at 1.14 Å beneath it as cut", "O, with 2 Mn (out of SrMn3) at 0.59 Å and O at 0.99 Å beneath it as cut"]}, "method": {"name": "r²SCAN on a slab", "program": "dft", "known_error": "In our r²SCAN tests on four faces of Fe and Ni, work functions were 0.25 to 1.0 eV too low, and Fe's mean surface energy matched measurement; other magnets' are untested."}, "notes": ["The slab was started in the crystal's magnetic order, and no other was tried at the face.", "The surface stress is rough: in our test on one face of a metal, it went from 0.8 to 1.9 N/m with the mesh and the thickness.", "The moments are sizes, for each element's outermost atoms, however deep those lie. Each is within a sphere whose radius is about 0.4 of its atom's shortest bond, so a change in that bond at the face changes the value by that alone.", "The cut isn't flat, but goes round some atoms.", "The cut breaks 14.9 Mn–O (1.93 to 1.97 Å) and 9.0 Sr–O (2.66 Å) bonds per nm², besides 9.0 Mn–O (2.75 Å) contacts, for the two new faces together.", "The slab's two sides differ, so its energy and stress are their means, and any pair of numbers is in the order of the terminations.", "The slab's atoms weren't shaken in DFT, so any distortion that orders the orbitals at the face may have been missed. In our tests with a U on six faces whose ions have a choice of orbitals, shaking lowered two surface energies, by 12 and 23%.", "The slab is bare and stoichiometric. A learned potential (PET-OMat) chose its cut and starting positions, from which r²SCAN relaxed it, with its middle held. A reconstruction may have been missed, and no other thickness was tried.", "The remaining notes are on the crystal's structure and ground state.", "Without a U, r²SCAN can turn an insulating oxide or halide with moments into a metal.", "r²SCAN can give a metal moments that are too large, or that the real one lacks, and can choose the wrong order.", "r²SCAN's large moments on Mn made several metals' volumes over 5% too large in our tests."], "caution": "Some of these results are doubtful; see the notes after them.", "structure": {"cell": {"a": 7.395}, "sites": [["Sr", "2a", 0, 0, 0], ["Mn", "6b", 0, 0.5, 0.5], ["Mn", "8c", 0.25, 0.25, 0.25], ["O", "24g", 0, 0.1799, 0.3116]], "relaxed_in": "r²SCAN", "starting_structure": "a calculated one from the Materials Project", "slab": {"atoms": 80, "thickness_A": 12.1, "surface_cell": {"a": 6.4, "b": 10.46, "gamma": 90.0}}}, "values": {"mean_surface_energy_J_per_m2": 1.33, "work_function_eV": [4.28, 5.09], "mean_tensile_surface_stress_averaged_over_directions_N_per_m": 1.2, "outer_atoms_move_out_from_slab_middle_A": [{"O": -0.08}, {"O": 0.12}], "moment_within_spheres_of_topmost_atoms_μB": [{"Mn": 3.04}, {"Mn": 3.21}], "their_moment_within_spheres_in_the_crystal_μB": [{"Mn": 3.23}, {"Mn": 3.3}]}, "ground_state": {"method": "r²SCAN", "program": "dft", "energy_above_hull_meV_per_atom": 0, "magnetic_order": "ferromagnetic"}, "notes_on_the_results": {"notes": ["Relaxing forms new Mn–O bonds of 2.00 Å in place of severed ones.", "In r²SCAN+U (U = 1.7 eV on Mn) the crystal is a metal. Here it's relaxed and cut without the U, which our slabs keep only for closed shells, or for magnets with a clear gap. The slab's d or f electrons may still have settled in other orbitals than the crystal's, which isn't checked directly.", "The remaining notes are on the crystal's structure and ground state.", "The Mn ions lie on a symmetry axis and, by a rough count from the net moment, may have their d level partly filled, and no run started from a Jahn–Teller distortion that alternates from ion to ion. So r²SCAN could have missed a gap that needs such a distortion, or an order of the orbitals or charges.", "The ground state's Fermi level lies about 0.9 eV above a gap of about 0.3 eV, with 3 electrons between them for every 20 atoms."]}, "run_times": {"this_property": ["The learned potential PET-OMat, first guess at the structure, which DFT may not use (20 atoms): 8 s on 4 vCPUs (AMD EPYC).", "The learned potential PET-OMat, screening and relaxations of candidate slabs, 4 runs: from 81 s (at most 96 atoms, 1 face) to 3.1 min (at most 149 atoms, 5 faces) on 16 vCPUs (AMD EPYC), summing to 8.6 min.", "r²SCAN relaxation in a fixed cell, 4 runs (spin-polarised, cell with vacuum): from 99 s (40 atoms, 36 k-points, 5 steps) to 11 min (80 atoms, 24 k-points, 6 steps) on 16 vCPUs (AMD EPYC), summing to 20 min.", "r²SCAN single point, 7 runs (spin-polarised): from 2.2 min (20 atoms, 1,152 k-points) to 9.2 min (80 atoms, 54 k-points, cell with vacuum) on 16 vCPUs (AMD EPYC), summing to 30 min.", "Together these used 16 vCPU-hours.", "These runs were for 4 cuts of its faces together."]}}